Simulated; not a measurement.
{"film": "amorphous In–Ga–Zn oxide (In:Ga:Zn = 1:3:2)", "defect": "one added H", "series": "Added H atoms in amorphous In–Ga–Zn oxide (In:Ga:Zn = 1:3:2), from site to site", "method": "Plane-wave PAW DFT in our DFT code, at the one k-point (¼, ¼, ¼) and at the film's own fixed lattice. r²SCAN found the structures, with the middle of a smooth cutoff at 330 eV in the searches and then at 540 eV. HSE06, DD-PBE0 and HISS are single points at those structures, at 510 eV. DD-PBE0 has 1/ε∞ = 0.294 of exact exchange, by the film's calculated ε∞, and HISS is a double range-separated hybrid. An even number of electrons was relaxed without spin, and then tested for a lower magnetic state in r²SCAN, but in the hybrids only at saddles with a narrow gap. \"HSE06, relaxed\" is no single point, but has each structure converged again in HSE06. At each charge DFT relaxed starting structures about the site, and for a full shell that stayed there a learned potential proposed more. The lowest form at the site was taken, which needn't be the lowest in the cell. Where hops were searched, it then settled, step by step, into any lower minimum that it reaches with its electrons kept, either over less than 0.2 eV or, if that minimum is no hop away, by a way no higher than its lowest hop. Values are for the settled form unless they say otherwise. H was searched throughout one sphere, of radius 3.5 Å about an O, so its forms lie at different places. At +1 it's a hydroxyl. At −1 it was searched as H⁻ on metal, and separately as a hydroxyl beside two electrons that metals trap within 4.2 Å of the H, and a level takes the lower of those in each method unless it says otherwise. That second search mostly began by drawing two metals together as the O between them made way. It had no learned potential, hops or settling, so how fast its form arises is unknown, and charge 0 wasn't started from it. A hop moves an O or H by over 1.5 Å to another site, or changes what an H is bonded to. It keeps any trapped electrons at every minimum and saddle on its way, and in r²SCAN has a barrier back of at least 0.15 eV. Its barrier is r²SCAN's highest saddle over the start, with no zero-point energy or correction for images. Where it has several, those within 0.1 eV of that one were tested too, and some lower ones, as where its prefactor is large. Its rate adds the waiting time over any of them that lengthens the wait by a quarter or more in some method. An untested one may still be the slowest. A rate is along that one way, and counts no time in any minimum but the start. A hop's end may fall further. A single hop may be undone, so these aren't the activation energies of diffusion. Climbing-image nudged elastic bands (NEBs) ran towards the likeliest neighbouring minima. A saddle was sought at each hump, and any that converged was relaxed down both sides, until saddles, or NEBs with no hump, joined the two ends, or a few rounds had run. The lowest hops found are given, with each sort of end in turn. Rates are from harmonic transition-state theory with quantum modes and no thermal expansion, times Skodje and Truhlar's tunnelling factor for a parabolic barrier. A prefactor is one saddle's rate divided by exp(−barrier/kT), so it includes the zero-point energy, which the barrier leaves out. Every method's rate has r²SCAN's prefactor, in which any other mode within 15 cm⁻¹ of zero counts as 15. The modes are the whole cell's, at the lower cutoff. Structures and charges are r²SCAN's. In, Ga and Zn count as bonded to O within 2.65, 2.35 and 2.5 Å, and to H within 2.45, 2.2 and 2.25. A bond to O is broken or made if it passes that by 0.15 Å on both sides. Coordinates are in Å from the O, the vacant site, the H or the middle of two H.", "film's_making": "The film is modelled by 8 cubic, periodic and stoichiometric cells of 168 atoms, with no surface and no hydrogen of their own. A learned potential cooled each from a melt, at 10 K/ps from 1,900 to 700 K, at no pressure. r²SCAN relaxed the cells to zero pressure, though a cube keeps a shear stress of about 1 GPa, and aged them: it put a vacancy (neutral, and +2) or a proton at each O, or a hydride beside each metal atom, relaxed, undid that and relaxed again, and kept any form that was over 0.04 eV lower with no O–O or metal–metal bond. A wider search can still find lower ones. A sputtered or ALD film isn't made so, and its structure may differ.", "known_errors": "At 34 sites r²SCAN's search was repeated with twice the effort and another seed. Of their 50 lowest barriers, 37 stayed within 0.05 eV. The rest moved by a median of 24%, and three several-fold, mostly as the defect began in another form. At the full cutoff and with opposite finite differences, 12 hops' r²SCAN prefactors moved by 0.08 of a decade (root mean square; 20%), but the harmonic approximation itself wasn't tested. Converged again in cells eight times as large, in r²SCAN at the lower cutoff, 61 barriers moved by 0.10 eV (root mean square; 12% of their mean), and most where the defect rearranges the film widely. Nine more had saddles whose filled level lay over r²SCAN's conduction edge or within 0.3 eV of it, and at least four of those ionised. Even with their electrons kept at the defect, the nine fell by 25% on average (17% in HSE06 at those structures), and two by over 75%. At the same structures, 31 r²SCAN barriers differed in VASP by 0.05 eV (root mean square; 6%). Against the RPA at the same structures, 36 barriers of defects with H were on average 12% lower in r²SCAN, and 7 to 8% in HSE06 and DD-PBE0, while HISS's scattered by 12%. For 24 of bare vacancies, the root mean square difference was 5% in HSE06 and DD-PBE0, 10% in r²SCAN and 14% in HISS. ", "lab_check": "We found no measurement of single hops in a film, or of H⁻'s, so only H⁺'s long-range diffusion was tested. For H⁺ in crystalline In₂O₃, HSE06's diffusivity at 450 °C was 6 times the measured one, within our bar of 30 times, but its activation energy was 44% (0.21 eV) too high, which misses our bar of 25%. In amorphous InGaZnO₄, HSE06's diffusivity (a geometric mean of eight cells) was off from four measured ones by a factor of 12 (from the logarithms' root mean square), within the bar of 30, being about 12 times too low at 100 °C and 19 times too high at 400. Its activation energy was 54% (0.44 eV) over the slope through those four, which misses the bar of 25%, and the other methods' were 46 to 68% over. The search was widened after the first comparison, in which HSE06 had a factor of 14 and 61%. The four are from one study, by way of a later paper's figure, of films rich in H whose ratio we took to be 1:1:1, and don't lie on one line: deuterium's slope up to 200 °C is 0.89 eV, and H's from 300 °C is 1.29. In crystalline ZnO, where we set no bar as measured slopes disagree, HSE06's diffusivity at 300 °C was about 85 times two measured ones, which traps may lower. Models of films' anneals and transistors' drift that were built on like calculations have missed their tests against measurements.", "cell": {"atoms": "In12 Ga36 Zn24 O96", "side_Å": 12.77, "film's_density_g/cm³": 5.48}, "site": "cell 6, site 122, an O that was chosen at random, apart from its cell's others", "charges": [{"charge": "+1", "start": {"hydrogen_is": "a hydroxyl", "hydrogen": [{"nearest_O_Å": 1.003, "next_O_Å": 1.63, "between_those_O_Å": 2.6, "nearest_O's_metals": "Ga at 1.95 Å (4 O), Zn at 2.00 Å (5 O), Zn at 2.22 Å (4 O)", "Bader_charge_e": 0.62}]}, "search": "18 relaxations at neighbouring places, 31 NEBs and 34 saddles", "hops": [{"hop": "the proton moves to another O", "saddles_on_the_way": 2, "H_moves_Å": [3.12], "film's_change": {"furthest_move": "Zn by 0.92 Å", "move_over_0.5_Å": "1 Zn and 2 O", "bonds_broken": "1 Zn–O", "bonds_made": "1 Zn–O"}, "saddle": {"its_unstable_mode_moves_most": "H", "hydrogen": [{"nearest_O_Å": 1.213, "next_O_Å": 1.24, "between_those_O_Å": 2.41, "nearest_O's_metals": "Ga at 1.85 Å (4 O), Zn at 1.96 Å (5 O), Zn at 2.29 Å (5 O)", "Bader_charge_e": 0.61}], "atoms_within_3.5_Å_of_the_moving_H_xyz": "H 0.00 0.00 0.00; O 0.37 0.88 -0.74; O -0.58 -0.57 0.93; Zn -1.26 1.67 0.67; Zn 1.93 1.48 0.28; Ga 0.42 0.30 -2.49; Ga -1.49 -2.19 0.48; In 0.82 -1.04 2.48; O 2.33 0.03 1.62; O 0.32 2.55 1.38; O -2.59 1.32 -0.67; O -0.82 -2.68 -1.25; O 1.61 -2.56 0.53; O 1.66 -1.08 -2.50; Zn -2.70 -0.28 -1.71; O -1.18 -0.49 -2.94; Zn 3.01 -1.22 0.29", "imaginary_wavenumber_cm⁻¹": 801}, "end": {"hydrogen_is": "a hydroxyl", "hydrogen": [{"nearest_O_Å": 0.976, "next_O_Å": 2.09, "between_those_O_Å": 2.78, "nearest_O's_metals": "Ga at 1.96 Å (5 O), In at 2.26 Å (4 O), Zn at 2.38 Å (4 O)", "Bader_charge_e": 0.58}]}, "end_over_the_start_eV": {"r²SCAN": 0.23, "HSE06": 0.21, "DD-PBE0": 0.2, "HISS": 0.15}, "barrier_eV": {"r²SCAN": 0.64, "HSE06": 0.69, "DD-PBE0": 0.72, "HISS": 0.78, "HSE06, relaxed": 0.69}, "barrier's_range_across_methods": {"eV": 0.14, "percent_of_their_mean": 19}, "repeats": [{"method": "Exact exchange with RPA correlation in our DFT code, on r²SCAN's orbitals, with a screening cutoff of 200 eV and at the same k-point and structures. The program warns of so coarse a mesh, but in one InGaZnO₄ cell a 2×2×2 one moved a level and two barriers by under 0.01 eV (about 1% of a barrier).", "barrier_eV": 0.72}], "zero-point_change_eV": -0.12, "other_saddles_that_slow_it": [{"over_r²SCAN's_highest_eV": {"r²SCAN": -0.07, "HSE06": -0.1, "DD-PBE0": -0.13, "HISS": -0.21}, "imaginary_wavenumber_cm⁻¹": 234, "zero-point_change_eV": 0.0, "prefactor_THz": {"100 °C": 17.0, "250 °C": 19.0, "400 °C": 21.0}}], "rates": {"100 °C": {"prefactor_THz": 810.0, "log10_of_the_rate_per_second": {"r²SCAN": 5.4, "HSE06": 5.0, "DD-PBE0": 4.9, "HISS": 4.4, "HSE06, relaxed": 5.1}, "range_in_decades": 1.0, "H's_rate_over_D's": 1.3}, "250 °C": {"prefactor_THz": 330.0, "log10_of_the_rate_per_second": {"r²SCAN": 7.6, "HSE06": 7.4, "DD-PBE0": 7.3, "HISS": 7.0, "HSE06, relaxed": 7.4}, "range_in_decades": 0.7, "H's_rate_over_D's": 1.3}, "400 °C": {"prefactor_THz": 210.0, "log10_of_the_rate_per_second": {"r²SCAN": 8.9, "HSE06": 8.7, "DD-PBE0": 8.6, "HISS": 8.4, "HSE06, relaxed": 8.7}, "range_in_decades": 0.5, "H's_rate_over_D's": 1.3}}, "notes": ["At the end, relaxing in HSE06 led to another structure, with a move of 0.8 Å, so that has no value.", "Its rates, and H's over D's (in r²SCAN), count the other saddle given too, while the barrier and the prefactor beside them are those of r²SCAN's highest alone. A height over it is from single points at both saddles, as the search left them, with spin tested only at a narrow gap. Relaxed HSE06 takes HSE06's."]}, {"hop": "the proton moves to another O", "saddles_on_the_way": 2, "at_the_highest": "H turns on its O", "H_moves_Å": [3.04], "film's_change": {"furthest_move": "Ga by 0.52 Å", "move_over_0.5_Å": "1 Ga and 1 O", "bonds_broken": "1 Zn–O"}, "saddle": {"its_unstable_mode_moves_most": "H", "hydrogen": [{"nearest_O_Å": 0.962, "next_O_Å": 2.39, "between_those_O_Å": 2.66, "nearest_O's_metals": "Ga at 1.89 Å (4 O), Zn at 1.93 Å (5 O)", "Bader_charge_e": 0.56}], "atoms_within_3.5_Å_of_the_moving_H_xyz": "H 0.00 0.00 0.00; O -0.29 -0.82 0.41; Zn -0.19 1.29 -1.89; Ga -0.72 -2.02 -0.98; Zn 0.80 -0.98 2.00; O -0.62 -0.62 -2.22; O 1.73 0.97 -1.85; O -0.62 2.77 -0.87; O -0.85 0.01 3.00; O 2.30 -2.04 0.81; O -3.07 -1.09 0.60; O 0.61 2.43 2.18", "imaginary_wavenumber_cm⁻¹": 335}, "end": {"hydrogen_is": "a hydroxyl", "hydrogen": [{"nearest_O_Å": 1.007, "next_O_Å": 1.61, "between_those_O_Å": 2.59, "nearest_O's_metals": "Ga at 1.89 Å (4 O), In at 2.15 Å (6 O), Zn at 2.42 Å (5 O)", "Bader_charge_e": 0.61}]}, "end_over_the_start_eV": {"r²SCAN": 0.37, "HSE06": 0.4, "DD-PBE0": 0.42, "HISS": 0.46, "HSE06, relaxed": 0.4}, "barrier_eV": {"r²SCAN": 0.72, "HSE06": 0.76, "DD-PBE0": 0.76, "HISS": 0.76, "HSE06, relaxed": 0.76}, "barrier's_range_across_methods": {"eV": 0.04, "percent_of_their_mean": 5}, "zero-point_change_eV": -0.02, "rates": {"100 °C": {"prefactor_THz": 24.0, "log10_of_the_rate_per_second": {"r²SCAN": 3.6, "HSE06": 3.1, "DD-PBE0": 3.1, "HISS": 3.2, "HSE06, relaxed": 3.1}, "range_in_decades": 0.5, "H's_rate_over_D's": 1.3}, "250 °C": {"prefactor_THz": 27.0, "log10_of_the_rate_per_second": {"r²SCAN": 6.5, "HSE06": 6.1, "DD-PBE0": 6.1, "HISS": 6.1, "HSE06, relaxed": 6.1}, "range_in_decades": 0.4, "H's_rate_over_D's": 1.2}, "400 °C": {"prefactor_THz": 29.0, "log10_of_the_rate_per_second": {"r²SCAN": 8.1, "HSE06": 7.8, "DD-PBE0": 7.8, "HISS": 7.8, "HSE06, relaxed": 7.8}, "range_in_decades": 0.3, "H's_rate_over_D's": 1.2}}}, {"hop": "the proton moves to another O", "saddles_on_the_way": 1, "at_the_highest": "a rearrangement on the way", "H_moves_Å": [2.66], "film's_change": {"furthest_move": "Zn by 1.11 Å", "move_over_0.5_Å": "1 Zn, 1 Ga and 1 O", "bonds_broken": "3 Zn–O", "bonds_made": "1 Ga–O and 2 Zn–O"}, "saddle": {"its_unstable_mode_moves_most": "O", "hydrogen": [{"nearest_O_Å": 0.961, "next_O_Å": 1.9, "between_those_O_Å": 2.61, "nearest_O's_metals": "Zn at 1.89 Å (4 O), Zn at 1.90 Å (4 O)", "Bader_charge_e": 0.59}], "moving_O's_metals": "Zn at 1.89 Å (4 O), Zn at 1.90 Å (4 O)", "atoms_within_3.5_Å_of_the_moving_O_xyz": "O 0.00 0.00 0.00; H -0.35 0.89 0.05; Zn 1.62 -0.15 0.95; Zn -0.64 -1.35 -1.17; O -2.12 1.49 -0.34; Ga -2.22 1.01 1.46; Ga -1.33 1.58 -1.97; O -0.97 -2.75 0.20; O -0.75 1.69 2.36; O 1.00 -1.72 -2.24; O 2.90 0.41 -0.65; O 1.67 -1.98 1.55; O 0.06 2.71 -2.02; O 2.51 1.23 1.95; O -2.50 -0.66 2.22; Ga 2.62 -0.88 -1.99; Ga -1.86 -2.28 1.79", "imaginary_wavenumber_cm⁻¹": 116}, "end": {"hydrogen_is": "a hydroxyl", "hydrogen": [{"nearest_O_Å": 0.972, "next_O_Å": 1.86, "between_those_O_Å": 2.54, "nearest_O's_metals": "Zn at 1.97 Å (4 O), Zn at 1.98 Å (4 O), Ga at 2.16 Å (5 O)", "Bader_charge_e": 0.59}]}, "end_over_the_start_eV": {"r²SCAN": 0.6, "HSE06": 0.6, "DD-PBE0": 0.59, "HISS": 0.59, "HSE06, relaxed": 0.59}, "barrier_eV": {"r²SCAN": 0.81, "HSE06": 0.79, "DD-PBE0": 0.76, "HISS": 0.69, "HSE06, relaxed": 0.77}, "barrier's_range_across_methods": {"eV": 0.12, "percent_of_their_mean": 16}, "zero-point_change_eV": 0.03, "rates": {"100 °C": {"prefactor_THz": 7.1, "log10_of_the_rate_per_second": {"r²SCAN": 1.9, "HSE06": 2.2, "DD-PBE0": 2.6, "HISS": 3.5, "HSE06, relaxed": 2.4}, "range_in_decades": 1.7, "H's_rate_over_D's": 0.9}, "250 °C": {"prefactor_THz": 9.7, "log10_of_the_rate_per_second": {"r²SCAN": 5.2, "HSE06": 5.4, "DD-PBE0": 5.7, "HISS": 6.4, "HSE06, relaxed": 5.5}, "range_in_decades": 1.2, "H's_rate_over_D's": 0.9}, "400 °C": {"prefactor_THz": 12.0, "log10_of_the_rate_per_second": {"r²SCAN": 7.0, "HSE06": 7.2, "DD-PBE0": 7.4, "HISS": 7.9, "HSE06, relaxed": 7.3}, "range_in_decades": 0.9, "H's_rate_over_D's": 0.9}}}]}, {"charge": "−1", "start": {"hydrogen_is": "H on metal", "hydrogen": [{"nearest_O_Å": 2.317, "its_metals": "Ga at 1.55 Å (3 O)", "Bader_charge_e": -0.4}]}, "search": "22 relaxations at neighbouring places, 13 NEBs and 18 saddles", "ionising": "It can give electrons to the conduction band, as it becomes a hydroxyl. In r²SCAN the lowest such way found has its top 1.78 eV over the start. That is only an upper bound, and has no rate, since the band lies well over its true edge at this k-point.", "hops": [{"hop": "H moves among the metals", "saddles_on_the_way": 2, "H_moves_Å": [3.74], "film's_change": {"furthest_move": "O by 0.99 Å", "move_over_0.5_Å": "5 O", "bonds_broken": "1 Ga–O and 1 Zn–O", "bonds_made": "1 Ga–O and 2 Zn–O"}, "saddle": {"its_unstable_mode_moves_most": "H", "hydrogen": [{"nearest_O_Å": 2.396, "its_metals": "Ga at 1.82 Å (4 O), Zn at 1.86 Å (4 O)", "Bader_charge_e": -0.51}], "atoms_within_3.5_Å_of_the_moving_H_xyz": "H 0.00 0.00 0.00; Ga -0.48 1.75 -0.17; Zn 1.57 -0.11 -0.98; Ga -2.25 -0.65 -0.41; O 1.44 -1.88 0.38; O 1.15 1.83 -1.06; O -2.00 1.07 -0.99; O -0.66 1.85 1.74; O -1.67 -1.94 0.77; Zn -0.05 -2.12 1.76; Ga 0.68 1.06 2.72; O 1.22 -1.63 -2.28; O 0.91 -0.83 2.88; Ga 1.16 -3.03 -1.04; Zn -1.74 0.54 -2.90; O -2.26 -1.35 -2.26", "imaginary_wavenumber_cm⁻¹": 108}, "end": {"hydrogen_is": "H on metal", "hydrogen": [{"nearest_O_Å": 2.61, "its_metals": "Zn at 1.63 Å (3 O), Zn at 1.76 Å (5 O)", "Bader_charge_e": -0.44}]}, "end_over_the_start_eV": {"r²SCAN": -0.09, "HSE06": -0.15, "DD-PBE0": -0.17, "HISS": -0.23, "HSE06, relaxed": -0.16}, "barrier_eV": {"r²SCAN": 0.35, "HSE06": 0.34, "DD-PBE0": 0.35, "HISS": 0.42, "HSE06, relaxed": 0.35}, "barrier's_range_across_methods": {"eV": 0.07, "percent_of_their_mean": 21}, "repeats": [{"method": "Exact exchange with RPA correlation in our DFT code, on r²SCAN's orbitals, with a screening cutoff of 200 eV and at the same k-point and structures. The program warns of so coarse a mesh, but in one InGaZnO₄ cell a 2×2×2 one moved a level and two barriers by under 0.01 eV (about 1% of a barrier).", "barrier_eV": 0.38}], "zero-point_change_eV": -0.04, "rates": {"100 °C": {"prefactor_THz": 4.9, "log10_of_the_rate_per_second": {"r²SCAN": 7.9, "HSE06": 8.1, "DD-PBE0": 7.9, "HISS": 7.1, "HSE06, relaxed": 7.9}, "range_in_decades": 1.0, "H's_rate_over_D's": 1.3}, "250 °C": {"prefactor_THz": 3.8, "log10_of_the_rate_per_second": {"r²SCAN": 9.2, "HSE06": 9.3, "DD-PBE0": 9.2, "HISS": 8.6, "HSE06, relaxed": 9.2}, "range_in_decades": 0.7, "H's_rate_over_D's": 1.2}, "400 °C": {"prefactor_THz": 3.3, "log10_of_the_rate_per_second": {"r²SCAN": 9.9, "HSE06": 10.0, "DD-PBE0": 9.9, "HISS": 9.4, "HSE06, relaxed": 9.9}, "range_in_decades": 0.6, "H's_rate_over_D's": 1.1}}}, {"hop": "from H on metal to a hydroxyl", "saddles_on_the_way": 1, "H_moves_Å": [1.5], "film's_change": {"furthest_move": "Zn by 0.68 Å", "move_over_0.5_Å": "1 Zn"}, "saddle": {"its_unstable_mode_moves_most": "H", "hydrogen": [{"nearest_O_Å": 1.291, "next_O_Å": 2.87, "between_those_O_Å": 2.6, "nearest_O's_metals": "Ga at 1.91 Å (4 O), Zn at 2.01 Å (5 O), Zn at 2.16 Å (4 O)", "Bader_charge_e": 0.14}], "atoms_within_3.5_Å_of_the_moving_H_xyz": "H 0.00 0.00 0.00; O 1.26 -0.27 0.07; Ga -1.80 0.47 -0.59; Ga 1.13 -1.67 -1.22; Zn -0.55 -0.87 2.25; Zn 1.81 1.23 -1.37; O 1.32 -0.33 -2.53; O 0.88 0.36 2.72; O -0.49 -2.52 -1.39; Zn -2.08 -2.21 -0.21; Zn 2.59 -0.52 1.56; O -1.73 2.24 -1.20; O -2.24 -1.41 1.57; Ga -0.49 3.19 -0.32; O -0.62 2.91 1.52; O -2.21 -0.07 -2.56; O 1.18 3.00 -1.07; O -3.36 0.76 0.43", "imaginary_wavenumber_cm⁻¹": 1302}, "end": {"hydrogen_is": "a hydroxyl", "hydrogen": [{"nearest_O_Å": 0.987, "next_O_Å": 2.49, "between_those_O_Å": 2.79, "nearest_O's_metals": "Ga at 1.96 Å (4 O), Zn at 1.99 Å (5 O), Zn at 2.26 Å (4 O)", "Bader_charge_e": 0.52}], "trapped_electrons": {"of_the_highest_filled_level": "Ga with 3 O has 25% (and gains 0.92 e), Zn with 4 O has 8% (and gains 0.09 e)", "closest_of_those_metals": "Ga–Zn at 2.55 Å, against 2.78 in the perfect film"}}, "end_over_the_start_eV": {"r²SCAN": 0.65, "HSE06": 0.67, "DD-PBE0": 0.74, "HISS": 0.95, "HSE06, relaxed": 0.68}, "barrier_eV": {"r²SCAN": 0.98, "HSE06": 1.06, "DD-PBE0": 1.14, "HISS": 1.36, "HSE06, relaxed": 1.07}, "barrier's_range_across_methods": {"eV": 0.38, "percent_of_their_mean": 34}, "zero-point_change_eV": -0.1, "rates": {"100 °C": {"prefactor_THz": 250.0, "log10_of_the_rate_per_second": {"r²SCAN": 1.2, "HSE06": 0.1, "DD-PBE0": -1.0, "HISS": -4.0, "HSE06, relaxed": -0.1}, "range_in_decades": 5.2, "H's_rate_over_D's": 3.9}, "250 °C": {"prefactor_THz": 70.0, "log10_of_the_rate_per_second": {"r²SCAN": 4.4, "HSE06": 3.6, "DD-PBE0": 2.9, "HISS": 0.7, "HSE06, relaxed": 3.5}, "range_in_decades": 3.7, "H's_rate_over_D's": 2.4}, "400 °C": {"prefactor_THz": 41.0, "log10_of_the_rate_per_second": {"r²SCAN": 6.3, "HSE06": 5.7, "DD-PBE0": 5.1, "HISS": 3.4, "HSE06, relaxed": 5.6}, "range_in_decades": 2.9, "H's_rate_over_D's": 1.9}}, "notes": ["At the end, in r²SCAN, the highest filled level lies over the conduction edge or within 0.3 eV of it, so in a larger cell the band may take its electrons."]}]}], "note_on_the_runs": "A run of rough relaxations has up to four, with the time of all and the steps of the longest.", "run_times": ["rough r²SCAN relaxations of a search, in our DFT code, 11 runs (169 atoms): 161 to 489 s each on 8 vCPUs (AMD EPYC).", "rough r²SCAN bands, with their saddles and descents, in our DFT code, 44 runs (169 atoms): 189 to 2,254 s each on 8 vCPUs (AMD EPYC, Intel Xeon).", "r²SCAN saddle search and single point, in our DFT code, 6 runs (169 atoms): 234 to 675 s each on 8 vCPUs (AMD EPYC).", "single points in HSE06, DD-PBE0, HISS, with the search for lower states, in our DFT code, 10 runs (169 atoms): 38 to 57 s each on one H200.", "HSE06 saddle search and single point, in our DFT code, 5 runs (169 atoms): 27 to 39 s each on one H200.", "r²SCAN relaxation and single point, in our DFT code, 5 runs (169 atoms): 156 to 251 s each on 8 vCPUs (AMD EPYC).", "HSE06 relaxation and single point, in our DFT code, 5 runs (169 atoms): 21 to 30 s each on one H200.", "the whole cell's rough r²SCAN force constants, by finite differences, in our DFT code, 7 runs (169 atoms): 161 to 186 s each on one H200.", "single point with r²SCAN, then the RPA, in our DFT code, 4 runs (169 atoms): 82 to 85 s each on one H200.", "the whole cell's rough r²SCAN force constants, by finite differences, in our DFT code (169 atoms): 188 s on one H100.", "single points in r²SCAN, HSE06, DD-PBE0, HISS, with the search for lower states, in our DFT code, 2 runs (169 atoms): 41 to 44 s each on one H100."]}